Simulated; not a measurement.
{"formula": "Sr3Rh2Sn4", "space_group": "C2/m", "property": "Bader charges", "method": {"name": "r²SCAN, with Bader's analysis of the density", "program": "our DFT code", "known_error": "In our tests on over 100 crystals, our DFT code's and VASP's mean charges of an element differed by 0.01 e in the median, and by about 0.3 e at most, in perchlorates, where our DFT code's match a calculation with all the electrons."}, "notes": ["Sites are numbered by element in the order of the structure's list, and are given only where an element's atoms differ by 0.05 e or more.", "A Bader charge is not an oxidation state: in a salt it's usually smaller, and in an alloy it also counts how the atoms share the space.", "Our own script averages the atoms' charges, and gives any maximum of the density on a bond between two like atoms of a non-metal or metalloid to those atoms.", "Electrons between the atoms, as in an electride, count as an atom's unless the density has a maximum there.", "The values leave out spin–orbit coupling."], "values": {"mean_charges_e": {"Sr": 1.35, "Rh": -0.98, "Sn": -0.53}, "charges_of_unlike_sites_e": {"Sn1": -0.27, "Sn2": -0.78}, "mean_basin_volumes_Å3": {"Sr": 20.6, "Rh": 25.0, "Sn": 33.5}}, "structure": {"cell": {"a": 11.924, "b": 4.73, "c": 8.979, "beta": 103.84}, "sites": [["Sr", "2a", 0, 0, 0], ["Sr", "4i", 0.3892, 0, 0.3081], ["Rh", "4i", 0.3011, 0, 0.6245], ["Sn", "4i", 0.1118, 0, 0.4033], ["Sn", "4i", 0.2834, 0, 0.9122]], "relaxed_in": "r²SCAN", "starting_structure": "a calculated one from the Alexandria database"}, "ground_state": {"method": "r²SCAN", "program": "our DFT code", "energy_above_hull_meV_per_atom": 39, "magnetic_order": "none"}, "run_times": {"this_property": ["Our DFT code, r²SCAN single point with Bader charges (9 atoms, 432 k-points): 15 s on 16 vCPUs (AMD EPYC)."]}}